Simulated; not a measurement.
{"formula": "MnTiO4", "space_group": "P2_1/c", "property": "lattice thermal conductivity", "of": {"temperature_K": 600}, "method": {"name": "the phonons' Boltzmann equation with three-phonon, four-phonon and isotope scattering but none by spins, and wave-like tunnelling between branches, on forces from r²SCAN+U", "program": "The DFT code, phono3py 4.13 and FourPhonon 1.3, with our own scripts for the force constants", "known_error": "In our test of r²SCAN near 300 K on 7 crystals with such strongly damped phonons, it was typically a factor of 1.4 from the measured value, and mostly too low. None of those was a metal or a magnet, or held hydrogen."}, "notes": ["The crystal is taken as perfectly ordered, and any mixing of its elements on one kind of site, as in a solid solution, would usually lower the conductivity, and greatly if their masses differ widely.", "The conductivity is a mean over directions, for the perfect lattice as it is at 0 K, whether or not that survives to this temperature.", "The force constants were fitted to the forces in 58 randomly displaced supercells, with Born charges found by perturbation theory with PBEsol+U, on the crystal as relaxed in that, with a U of 3.9 eV on Mn.", "The forces are those of the antiferromagnetic state that was calculated, at 0 K. Heat that the spins carry is left out, and so is their scattering of phonons. That scattering would lower the lattice's part, above all where the spins are disordered. In our test at 300 K, MnF₂, MnO and MnTe, and NiO and Fe₂O₃ with a U, came out at 0.7 to 1.4 times their measured conductivities, but Cr₂O₃ at 3.4 times.", "The strongest bonds set the cubic forces' share, which says little of a loosely held atom.", "The carriers' medians are weighted by the heat that each mode carries, and that of the free path needn't be the product of the other two. These medians follow whichever modes still carry the heat, so more scattering can raise them.", "Branches are counted from the lowest at each wavevector.", "The phonons' mesh has 729 wavevectors, and a listed mode's share of the heat is that of all its equivalent wavevectors together. The modes nearest Γ also stand for the longer waves that the mesh misses, so their shares, and those of the lowest frequencies, depend on the mesh.", "Tunnelling between branches is in the conductivity, and is left out of the shares of the heat and of the medians.", "The heat capacity and the diffusivity too are the vibrations' alone.", "Wavevectors q are in the reciprocal axes of the conventional cell.", "The remaining notes are on the crystal's structure and ground state.", "In our tests on oxides, the gap in r²SCAN with a U missed measured ones by 0.5 eV on average, and was about as often too wide as too narrow.", "r²SCAN+U can choose the wrong magnetic order, or give one to a crystal that really has none."], "caution": "Some of these results are doubtful; see the notes after them.", "values": {"conductivity_W_per_m_K": 6.8, "conductivity_by_axis_W_per_m_K": {"a": 6.4, "b": 5.8, "c": 7.1}, "principal_conductivities_W_per_m_K": [5.8, 5.8, 8.8], "isotopically_pure_conductivity_W_per_m_K": 6.8, "conductivity_in_100_nm_grains_W_per_m_K": 5.5, "conductivity_by_axis_within_one_100_nm_grain_W_per_m_K": {"a": 5.2, "b": 4.7, "c": 5.8}, "frequency_below_which_heat_is_carried_in_100_nm_grains_cm-1": {"50%": 146, "90%": 330}, "percent_of_heat_by_the_lowest_three_branches_in_100_nm_grains": 54, "lattice_thermal_diffusivity_mm2_per_s": 1.8, "isochoric_heat_capacity_MJ_per_m3_K": 3.83, "heat_carriers": {"median_free_path_nm": 11, "median_speed_km_per_s": 4.6, "median_lifetime_ps": 2.0, "percent_of_heat_capacity_that_carries_half_the_heat": 0.96}, "frequency_below_which_heat_is_carried_cm-1": {"50%": 117, "90%": 307}, "percent_of_heat_by_frequency_cm-1": {"0 to 50": 16, "50 to 100": 25, "100 to 150": 19, "150 to 200": 10, "200 to 250": 11, "250 to 300": 8, "300 to 350": 5, "350 to 400": 2, "over 400": 4}, "percent_of_heat_by_branch": {"1": 29, "2": 16, "3": 18, "4": 2, "5": 4, "6": 5, "7 to 36": 26}, "modes_that_carry_the_most_heat": [{"branch": 3, "at": "q = (0, 0, 1/9)", "equivalent_wavevectors": 2, "frequency_cm-1": 73, "speed_km_per_s": 9.7, "lifetime_ps": 12, "percent_of_heat": 3.1}, {"branch": 3, "at": "q = (1/9, 0, 0)", "equivalent_wavevectors": 2, "frequency_cm-1": 74, "speed_km_per_s": 9.8, "lifetime_ps": 11, "percent_of_heat": 2.9}, {"branch": 1, "at": "q = (0, 1/9, 0)", "equivalent_wavevectors": 2, "frequency_cm-1": 43, "speed_km_per_s": 5.1, "lifetime_ps": 30, "percent_of_heat": 2.8}, {"branch": 1, "at": "q = (1/9, 0, −1/9)", "equivalent_wavevectors": 2, "frequency_cm-1": 44, "speed_km_per_s": 5.2, "lifetime_ps": 27, "percent_of_heat": 2.1}, {"branch": 1, "at": "q = (0, 0, 1/9)", "equivalent_wavevectors": 2, "frequency_cm-1": 38, "speed_km_per_s": 5.0, "lifetime_ps": 30, "percent_of_heat": 2.1}, {"branch": 1, "at": "q = (1/9, 1/9, −1/9)", "equivalent_wavevectors": 4, "frequency_cm-1": 38, "speed_km_per_s": 3.3, "lifetime_ps": 34, "percent_of_heat": 2.0}, {"branch": 1, "at": "q = (1/9, 0, 0)", "equivalent_wavevectors": 2, "frequency_cm-1": 36, "speed_km_per_s": 4.8, "lifetime_ps": 29, "percent_of_heat": 1.9}, {"branch": 3, "at": "q = (1/9, 1/9, 0)", "equivalent_wavevectors": 4, "frequency_cm-1": 107, "speed_km_per_s": 9.3, "lifetime_ps": 3.7, "percent_of_heat": 1.7}], "heat_capacity_weighted_anharmonic_linewidth_percent_of_frequency": 4.5, "cubic_forces_at_classical_thermal_displacements_percent_of_harmonic": 19, "four_phonon_percent_of_heat_carrying_phonons_scattering": 12, "tunnelling_percent_of_conductivity": 15}, "structure": {"cell": {"a": 5.368, "b": 4.506, "c": 5.353, "beta": 113.8}, "sites": [["Mn", "2a", 0, 0, 0], ["Ti", "2d", 0.5, 0, 0.5], ["O", "4e", 0.1473, 0.2012, 0.3433], ["O", "4e", 0.3423, 0.6856, 0.6452]], "relaxed_in": "r²SCAN+U (U = 1.7 eV on Mn and 1.4 eV on Ti)", "starting_structure": "a calculated one from the Alexandria database"}, "ground_state": {"method": "r²SCAN+U", "program": "dft", "energy_above_hull_meV_per_atom": 18, "magnetic_order": "antiferromagnetic"}, "notes_on_the_results": {"notes": ["The direction of the lowest principal value lies along b.", "The conductivity would be 13% higher without four-phonon scattering, and unchanged in the relaxation-time approximation.", "Our own correction for the longest sound waves, which phono3py's mesh samples poorly, gives 11% of the conductivity.", "The grains' walls are taken to scatter every phonon. The conductivity in grains includes 1.0 W/(m K) of tunnelling, which was calculated again with the walls' scattering added to the modes' widths. The values by axis within one grain include tunnelling.", "Tunnelling isn't calculated again for the mean values without four-phonon scattering and with one isotope of each element, but is held at 1.0 W/(m K).", "By the fitted force constants, the lowest optical mode at Γ is 135 cm⁻¹, with 66% of its kinetic energy on Ti and 28% on Mn; and the lowest mode of the waves that double the cell, at q = (1/2, 1/2, 1/2), is 107 cm⁻¹, with 84% of its kinetic energy on Ti. A mode can be low because its atoms are heavy, so these shares needn't show which atom is held most loosely.", "At 600 K its phonons are strongly damped. Heat then also shifts their frequencies, which is left out, and can change the value by a third or more.", "A separate calculation of its harmonic spectrum, by frozen waves, found no imaginary mode at its own wavevectors."]}, "run_times": {"this_property": ["Drawing of randomly displaced supercells: 3 s on 4 vCPUs (AMD EPYC).", "r²SCAN+U single point, 62 runs (spin-polarised): from 31 s (72 atoms, 12 k-points) to 1.9 min (72 atoms, 36 k-points) on 16 vCPUs (AMD EPYC), summing to 62 min.", "PBEsol+U single point, 2 runs (24 atoms, spin-polarised): 12 s (50 k-points) and 22 s (160 k-points) on 4 vCPUs.", "PBEsol+U single point (24 atoms, 192 k-points, spin-polarised): 4 s on one H100 GPU.", "PBEsol+U relaxation (24 atoms, 105 k-points, spin-polarised, 5 steps): 11 s on 16 vCPUs (AMD EPYC).", "PBEsol+U single point with band energies (24 atoms, 160 k-points, bands at 179 k-points, spin-polarised): 31 s on 16 vCPUs (AMD EPYC).", "PBEsol+U single point with band energies (24 atoms, 160 k-points, bands at 5 k-points, spin-polarised): 3 s on one H100 GPU.", "PBEsol+U DFPT permittivity and Born charges with their ground state (24 atoms, 96 k-points, 720-point k-mesh for the field's response in a reduced basis, spin-polarised): 12 min on 32 vCPUs (Intel Xeon).", "phono3py and FourPhonon, phonon Boltzmann transport with three-phonon scattering and randomly sampled four-phonon processes, after a fit of force constants to given forces (12 atoms, 729 three-phonon q-points): 6.1 min on 16 vCPUs (Intel Xeon).", "Together these used 25 vCPU-hours and 7 s of an H100."]}}